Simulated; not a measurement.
{"fragment": "F", "formula": "F", "face": "ε-TaN(10-11)", "about": "Part of a network of reactions for the thermal atomic layer deposition of TaN on itself. The slab was cut from the crystal at rev-vdW-DF2's lattice (a = 5.210, c = 2.913 Å), and is 9.2 Å thick, with its lowest 58% of atoms held and N outermost. In rev-vdW-DF2 it had the lowest surface energy of 12 endings with the film's own formula, of 4 low-index faces that aren't polar, each in its smallest cell. In rev-vdW-DF2's tests of this slab with Cl, CO and an adatom, a finer k-mesh than the energies' moved an energy of adsorption by up to 0.02 eV (0.7%), a wider cell (where the site was the same) by 0.006 eV (0.3%), and more held layers by 0.03 eV (1.1%), where the percentages are of those energies' mean size. Vibrations are taken on a rigid slab, so by the reduced mass the stretch of a bond to one of its N, other than H's, can be a quarter or more too low. The film is taken to be this form of the crystal, though it may grow in another, or be amorphous.", "method": "Plane-wave PAW DFT. rev-vdW-DF2 made the structures and vibrations, from starts that learned potentials proposed, and r²SCAN+rVV10, optB88-vdW and RPBE are single points on those structures. optB88-vdW is close kin to rev-vdW-DF2, so their agreement shows little, and RPBE has no dispersion, so it binds large fragments too weakly. A star marks what is adsorbed. Each fragment is alone in its cell on a clean face, where a film that grows is crowded and rough. Energies are electronic, with no zero-point energy unless they say so. The slab is Ta48N48, with its lowest 56 atoms held, in a cell of 1.12 nm² by 22.5 Å, with a dipole correction. Its k-mesh is 2×2 shifted for structures and 3×3 shifted for energies, which are extrapolated from a Gaussian smearing of 0.2 eV. Each energy had a search for lower electronic states. rev-vdW-DF2's also tested for a magnet, and the other methods have spin only where it found one. Free molecules and solids were relaxed in rev-vdW-DF2 too, in cells and meshes of their own, and each method has one cutoff for them and the slab. Atoms count as bonded within 1.22 times the sum of their covalent radii plus 0.1 Å, and hollows of different stacking aren't told apart. Wavenumbers are with the slab held still, so by the reduced mass the stretch of a bond to one of its atoms is too low, by up to about half where that atom is much the lighter.", "search": "The learned potential PET-MAD relaxed 32 starts, which were made by docking it at random sites. Another learned potential relaxed 48 more starts. DFT relaxed 2 of the proposed structures.", "known_errors": ["Against 9 binding energies of H, O and small molecules on Ru, Rh and Ir, derived from measurements, the mean absolute error was 0.33 eV (29% of the mean size) in rev-vdW-DF2, 0.49 (43%) in r²SCAN+rVV10, 0.33 (29%) in optB88-vdW and 0.29 (25%) in RPBE. In rev-vdW-DF2, all of them were too strong. RPBE's error is mostly that of NH₃ and two alkanes, which it binds too weakly or not at all. In rev-vdW-DF2, 7 differences between them of over 0.2 eV (0.61 on average) were 25% off, and 100% had the right sign. So rev-vdW-DF2 missed our pass mark (0.2 eV and 25%, with differences under 50% off and 85% right in sign). Trends between faces are barely tested. No measured case had a halogen, a precursor or a large ligand, or was on Mo or a compound.", "A random 75 early fragments were searched again, about three times as hard and from another seed. In rev-vdW-DF2 that found a state over 0.1 eV lower (3% of a mean formation energy) in 6 of them, by at most 0.8 eV. The larger ones among them had had about 50 to 65 starts on PET-MAD, where later ones have 112."], "adsorption_energy_eV": {"reaction": "F(g) → F*", "unpaired_electrons_in_the_gas": 1, "rev-vdW-DF2": -6.26, "r²SCAN+rVV10": -6.23, "optB88-vdW": -6.28, "RPBE": -5.84, "range": "0.44 eV, 7% of their mean size (0.05 eV without RPBE)", "signs": "agree"}, "formation_energy_eV": {"reaction": "HF(g) → F* + 0.5 H2(g)", "rev-vdW-DF2": -2.37, "r²SCAN+rVV10": -2.55, "optB88-vdW": -2.48, "RPBE": -2.16, "range": "0.39 eV, 16% of their mean size (0.18 eV without RPBE)", "signs": "agree"}, "desorption": {"about": "Whole, by detailed balance with an ideal gas, assuming that every collision sticks with no barrier, on 15 sites a nm². It may react sooner. The adsorbate's atoms vibrate harmonically on a rigid slab, with imaginary modes and those under 50 cm⁻¹ raised to that, which understates the entropy of what is loosely bound.", "°C": [200, 300, 400], "rev-vdW-DF2_zero_point_change_on_adsorbing_eV": 0.05, "free_energy_of_adsorption_at_10_Pa_eV": {"rev-vdW-DF2": [-5.25, -5.05, -4.84], "r²SCAN+rVV10": [-5.22, -5.01, -4.8], "optB88-vdW": [-5.27, -5.06, -4.86], "RPBE": [-4.83, -4.63, -4.42]}, "log10_rate_constant_per_s": {"rev-vdW-DF2": [-51.7, -40.2, -32.1], "r²SCAN+rVV10": [-51.3, -39.8, -31.8], "optB88-vdW": [-51.9, -40.3, -32.2], "RPBE": [-47.2, -36.5, -28.9], "range": [4.7, 3.8, 3.3], "range_without_RPBE": [0.6, 0.5, 0.4]}}, "in_rev-vdW-DF2": {"bonded": "F to 1 Ta", "bonds_to_the_slab_Å": {"F1–Ta(s)": [1.9]}, "bader_charge_e": -0.68, "work_function_eV": {"clean": 4.28, "with_it": 4.61}, "d_band_centre_of_the_bonded_atoms_when_clean_eV": 0.78, "largest_move_of_a_slab_atom_Å": 0.15, "wavenumbers_cm-1": "98 146 580", "poses_and_their_eV_above_it_on_the_structures_mesh": [["F to 1 Ta", 0.0], ["F to 2 Ta", 0.17]], "structure_Å": "F1 0.00 0.00 1.32; Ta(s) 0.62 0.49 -0.41"}, "run_times": ["a search for a fragment's poses with the learned potential PET-MAD (97 atoms): 114 s on 16 vCPUs (AMD EPYC).", "relaxations with a learned potential, and not DFT (97 atoms): 3 s on one shared H100.", "rev-vdW-DF2 relaxation of a slab, 3 runs (96 to 97 atoms): 72 to 278 s each on 16 vCPUs (AMD EPYC, Intel Xeon).", "rev-vdW-DF2 single point on a slab, with a search for lower electronic states, 3 runs (96 to 97 atoms): 37 to 511 s each on 16 vCPUs (AMD EPYC).", "r²SCAN+rVV10 single point on a slab, with a search for lower electronic states, 2 runs (96 to 97 atoms): 267 to 413 s each on 16 vCPUs (AMD EPYC, Intel Xeon).", "optB88-vdW single point on a slab, with a search for lower electronic states, 2 runs (96 to 97 atoms): 66 to 89 s each on 16 vCPUs (AMD EPYC).", "RPBE single point on a slab, with a search for lower electronic states, 2 runs (96 to 97 atoms): 63 to 85 s each on 16 vCPUs (AMD EPYC).", "rev-vdW-DF2 force constants of an adsorbate by finite differences in the DFT code (97 atoms): 173 s on 16 vCPUs (Intel Xeon)."]}